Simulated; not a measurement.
{"formula": "Ba2Au4InBi3", "space_group": "P-4m2", "property": "optical response and colour of a metal", "method": {"name": "r²SCAN+rVV10", "program": "dft", "known_error": "In our tests on 21 metals, its reflectance near 633 nm missed the measured one by 4 percentage points in the median, but by 19 to 28 in copper, TiN and AuAl₂, and in an earlier test by 38 in VN."}, "notes": ["The spectrum is that of independent particles, without local fields or spin–orbit coupling. The free electrons' damping isn't calculated, but taken as 0.1 eV. The transitions between bands are smeared by 0.1 eV, and their lifetimes, which would smooth peaks and dips, are left out.", "A reflectance is a flat surface's at normal incidence, and the colour is that of its mirror reflection in daylight. They and ε are means over polarisations. The film is free-standing and has that mean ε, and the sunlight is AM1.5G. The sphere is far smaller than the wavelength, and a value for a range is a mean over photon energy.", "r²SCAN+rVV10 puts the filled d bands of Au too high, so any transitions from them begin too low, in a true metal by some tenths of an eV.", "The lowest plasmon is taken as the first energy at which ε₁ rises through zero with an ε₂ under 2, or under 5 if that zero is sharp. The strongest peak of energy loss can lie far higher. Over 8 eV ε₁ often grazes zero, so the plasmon can be many eV wide, and another zero could have counted. Its energy hasn't been tested against measurement."], "structure": {"cell": {"a": 4.951, "c": 11.356}, "sites": [["Ba", "2g", 0, 0.5, 0.2371], ["Au", "1a", 0, 0, 0], ["Au", "1b", 0.5, 0.5, 0], ["Au", "2g", 0, 0.5, 0.6248], ["In", "1c", 0.5, 0.5, 0.5], ["Bi", "1d", 0, 0, 0.5], ["Bi", "2g", 0, 0.5, 0.8701]], "relaxed_in": "r²SCAN+rVV10", "starting_structure": "a calculated one from the Alexandria database"}, "values": {"unscreened_plasma_energy_of_free_electrons_eV": 3.65, "least_unscreened_plasma_energy_over_polarisations_eV": 2.08, "polarisation_of_plasmon_and_onset": "across c", "lowest_plasmon_eV": 10.79, "interband_onset_eV": null, "reflectance_percent": {"450 nm": 48, "550 nm": 54, "633 nm": 53, "650 nm": 53}, "permittivity_at_633_nm": {"ε1": 0.03, "ε2": 19}, "interband_ε2": {"0.5 eV": 50, "0.75 eV": 37, "1 eV": 27, "1.25 eV": 18, "1.5 eV": 19, "2 eV": 19, "3 eV": 13, "5 eV": 6.7}, "colour_CIELAB": {"L*": 78, "a*": -3, "b*": 5, "C*": 6}, "sunlight_absorbed_by_an_opaque_piece_percent": 44, "daylight_through_a_10_nm_film_percent": 26, "width_of_hyperbolic_range_eV": 0.0, "absorption_of_a_small_sphere_in_water_um2_per_um3": {"400 to 700 nm": 18, "700 to 1350 nm": 6.7}, "mean_interband_ε2_from_800_to_2500_nm": 28}, "ground_state": {"method": "r²SCAN+rVV10", "program": "dft", "energy_above_hull_meV_per_atom": 42, "magnetic_order": "none"}, "notes_on_the_results": {"notes": ["The free electrons' plasma energy is 3.65 eV (4.2 across c and 2.1 along c). The plasmon is given for light polarised across c, where the crystal conducts best. That polarisation's ε₁ first rises through zero at 1.52 eV, but with an ε₂ of 17 that is too damped to count as a plasmon. The lowest zero that is sharp, or has little loss, is the plasmon at 10.79 eV.", "For light polarised across c, the ε₂ of the transitions between bands is already over 1 at 0.3 eV, the lowest energy that is looked at, so no onset is given. A clear window, in which it stays under 1 just above the plasmon, is looked for only where the plasmon lies under 5 eV.", "At 633 nm, by axis, ε is −0.62 + 19i across c and 1.3 + 19i along c.", "The absorption of a small sphere of it in water has no strong, clear peak between 0.5 and 5 eV, but rises to 72 μm² per μm³ by 5 eV. The sphere's plasmon needs ε₁ near −3.5 and a small ε₂.", "From 0.3 eV, the lowest energy that is looked at, to 0.73 eV, ε₁ is negative for one polarisation and positive for another, and that is the widest of several such stretches. But to count as hyperbolic it has to be larger in size than ε₂ in both, and no such range is 0.05 eV wide. Within that stretch it comes nearest at 0.30 eV, where ε is −175 + 162i across c and 32 + 84i along c."]}, "run_times": {"this_property": ["r²SCAN+rVV10 single point with independent-particle optics (10 atoms, 216 k-points, 164 bands, k·p interpolation between the k-points): 2.3 min on 4 vCPUs (AMD EPYC)."]}}